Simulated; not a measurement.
{"material": "amorphous Al₀.₇B₀.₃O₁.₅ on 4H-SiC", "family": "amorphous insulators on GaN and silicon carbide", "design": {"channel": "4H-SiC", "host": "Al", "guest": "B", "share": 0.3, "nitrogen": 0}, "what": "one periodic stack of amorphous Al₀.₇B₀.₃O₁.₅ and 4H-SiC(0001), with two interfaces", "formula": "Al32B14C120H24O81Si120", "method": "Quenched from the melt with the learned potential PET-MAD, and partly relaxed in r²SCAN with the channel's inner planes held. The barriers use this stack's line-up, HSE06 edges for the channel, and dielectric-dependent PBE0 edges for the vibrating glass. The channel is two mirrored halves, whose backs are capped with hydrogen and face each other across a gap.", "check_against_measurements": {"summary": "Barriers for holes were compared with 18 photoemission values from three groups, mostly of simple oxides on GaN. A change of insulator within one group's values was 0.63 eV off, against 1.03 eV for predicting no change, but among the metal oxides alone it was hardly better than predicting no change. Barriers for electrons failed the same check (1.6 eV off, no better than no change), and oxynitrides, the interface's own dipole and the other properties are unchecked.", "properties": {"barrier for holes": {"bar": "missed, with an error in a change of 0.63 eV, where 0.5 was allowed and predicting no change gives 1.03", "least_change_taken_as_resolved": "0.65 eV"}}, "failed": {"barrier for electrons": "an error in a change of 1.63 eV, against a bar of 0.50 and 1.60 for predicting no change"}}, "known_limit": "Against 12 measured cases on GaN and SiC, ten of this method's conduction edges were within about 0.8 eV, as often high as low. MgO's was about 3 eV too low, and that of an oxide of Al and Ti 1.5 eV too high. So a change in the barrier for electrons between insulators was no better than predicting none.", "caveats": ["By our own rule, a cell is partly crystallised if its cations' strongest Bragg peak is over half a perfect crystal's. Glassy ones have 0.15 to 0.4 of it, and some lie between.", "The hybrid's gaps of these glasses can miss those of real films by about 2 eV either way. Silica's is 9.9 eV against a measured 8.9 (Afanas'ev and Stesmans, 2000), and MgO's barriers on GaN are 2.3 eV for holes and 0.1 for electrons, against a measured 1.2 and 2.8 (Supardan and colleagues, 2019)."], "against_photoemission": "This very pair wasn't compared. In the check's Al₂O₃ on 4H-SiC, the insulator's conduction edge over the channel's valence edge is 0.82 eV below one group's measured value, and the barrier for holes is 0.71 eV above one group's measured value. This design may miss by another amount.", "quench_ps": 13.8, "partly_crystallised": false, "strongest_bragg_peak_of_the_cations": 0.211, "barriers_ev": {"electrons": 1.569, "holes": 3.455}, "r2scan_gap_at_one_k_point_ev": 2.634, "largest_force_left_ev_angstrom": 0.07, "structure_from_learned_potential": {"lattice_angstrom": [[9.228, 5.328, 0.0], [-9.228, 5.328, 0.0], [0.0, 0.0, 45.944]], "sites_fractional": [["Si", 0.9947, 0.5062, 0.5982], ["Si", 0.1647, 0.8406, 0.5977], ["Si", 0.0033, 0.004, 0.5955], ["Si", 0.1602, 0.3371, 0.5995], ["Si", 0.3326, 0.6684, 0.5973], ["Si", 0.3362, 0.1736, 0.5958], ["Si", 0.4969, 0.5014, 0.5962], ["Si", 0.6638, 0.8323, 0.5958], ["Si", 0.4981, 0.0012, 0.5965], ["Si", 0.6655, 0.3409, 0.597], ["Si", 0.8298, 0.6695, 0.5947], ["Si", 0.8282, 0.1663, 0.5963], ["C", 0.1657, 0.6713, 0.5847], ["C", 0.3325, 0.0044, 0.583], ["C", 0.1681, 0.1735, 0.5836], ["C", 0.3284, 0.4993, 0.5837], ["C", 0.4993, 0.835, 0.5826], ["C", 0.4998, 0.3368, 0.5824], ["C", 0.6627, 0.6674, 0.582], ["C", 0.8327, 0.0, 0.5829], ["C", 0.6642, 0.1714, 0.5836], ["C", 0.8305, 0.5032, 0.5822], ["C", 0.9983, 0.8359, 0.5823], ["C", 0.9965, 0.3371, 0.5843], ["Si", 0.1664, 0.6675, 0.5427], ["Si", 0.3331, 0.0006, 0.5419], ["Si", 0.1672, 0.1686, 0.542], ["Si", 0.3317, 0.4992, 0.5423], ["Si", 0.4998, 0.8334, 0.5417], ["Si", 0.5, 0.3336, 0.5415], ["Si", 0.6657, 0.6667, 0.5413], ["Si", 0.8331, 0.9996, 0.5417], ["Si", 0.6663, 0.1679, 0.5421], ["Si", 0.8329, 0.5, 0.5415], ["Si", 0.9999, 0.8337, 0.5415], ["Si", 0.9999, 0.3345, 0.5425], ["C", 0.1667, 0.5, 0.5281], ["C", 0.3333, 0.8333, 0.5281], ["C", 0.1667, 1.0, 0.5281], ["C", 0.3333, 0.3333, 0.5281], ["C", 0.5, 0.6667, 0.5281], ["C", 0.5, 0.1667, 0.5281], ["C", 0.6667, 0.5, 0.5281], ["C", 0.8333, 0.8333, 0.5281], ["C", 0.6667, 1.0, 0.5281], ["C", 0.8333, 0.3333, 0.5281], ["C", 0.0, 0.6667, 0.5281], ["C", 0.0, 0.1667, 0.5281], ["Si", 0.1667, 0.5, 0.4869], ["Si", 0.3333, 0.8333, 0.4869], ["Si", 0.1667, 1.0, 0.4869], ["Si", 0.3333, 0.3333, 0.4869], ["Si", 0.5, 0.6667, 0.4869], ["Si", 0.5, 0.1667, 0.4869], ["Si", 0.6667, 0.5, 0.4869], ["Si", 0.8333, 0.8333, 0.4869], ["Si", 0.6667, 1.0, 0.4869], ["Si", 0.8333, 0.3333, 0.4869], ["Si", 0.0, 0.6667, 0.4869], ["Si", 0.0, 0.1667, 0.4869], ["C", 0.1667, 0.6667, 0.4731], ["C", 0.3333, 0.0, 0.4731], ["C", 0.1667, 0.1667, 0.4731], ["C", 0.3333, 0.5, 0.4731], ["C", 0.5, 0.8333, 0.4731], ["C", 0.5, 0.3333, 0.4731], ["C", 0.6667, 0.6667, 0.4731], ["C", 0.8333, 0.0, 0.4731], ["C", 0.6667, 0.1667, 0.4731], ["C", 0.8333, 0.5, 0.4731], ["C", 0.0, 0.8333, 0.4731], ["C", 0.0, 0.3333, 0.4731], ["Si", 0.1667, 0.6667, 0.4321], ["Si", 0.3333, 0.0, 0.4321], ["Si", 0.1667, 0.1667, 0.4321], ["Si", 0.3333, 0.5, 0.4321], ["Si", 0.5, 0.8333, 0.4321], ["Si", 0.5, 0.3333, 0.4321], ["Si", 0.6667, 0.6667, 0.4321], ["Si", 0.8333, 0.0, 0.4321], ["Si", 0.6667, 0.1667, 0.4321], ["Si", 0.8333, 0.5, 0.4321], ["Si", 0.0, 0.8333, 0.4321], ["Si", 0.0, 0.3333, 0.4321], ["C", 1.0, 0.5, 0.4185], ["C", 0.1667, 0.8333, 0.4185], ["C", 0.0, 0.0, 0.4185], ["C", 0.1667, 0.3333, 0.4185], ["C", 0.3333, 0.6667, 0.4185], ["C", 0.3333, 0.1667, 0.4185], ["C", 0.5, 0.5, 0.4185], ["C", 0.6667, 0.8333, 0.4185], ["C", 0.5, 1.0, 0.4185], ["C", 0.6667, 0.3333, 0.4185], ["C", 0.8333, 0.6667, 0.4185], ["C", 0.8333, 0.1667, 0.4185], ["Si", 1.0, 0.5, 0.3773], ["Si", 0.1667, 0.8333, 0.3773], ["Si", 0.0, 0.0, 0.3773], ["Si", 0.1667, 0.3333, 0.3773], ["Si", 0.3333, 0.6667, 0.3773], ["Si", 0.3333, 0.1667, 0.3773], ["Si", 0.5, 0.5, 0.3773], ["Si", 0.6667, 0.8333, 0.3773], ["Si", 0.5, 1.0, 0.3773], ["Si", 0.6667, 0.3333, 0.3773], ["Si", 0.8333, 0.6667, 0.3773], ["Si", 0.8333, 0.1667, 0.3773], ["C", 0.1667, 0.6667, 0.3635], ["C", 0.3333, 0.0, 0.3635], ["C", 0.1667, 0.1667, 0.3635], ["C", 0.3333, 0.5, 0.3635], ["C", 0.5, 0.8333, 0.3635], ["C", 0.5, 0.3333, 0.3635], ["C", 0.6667, 0.6667, 0.3635], ["C", 0.8333, 0.0, 0.3635], ["C", 0.6667, 0.1667, 0.3635], ["C", 0.8333, 0.5, 0.3635], ["C", 0.0, 0.8333, 0.3635], ["C", 0.0, 0.3333, 0.3635], ["H", 0.1667, 0.6667, 0.3402], ["H", 0.3333, 0.0, 0.3402], ["H", 0.1667, 0.1667, 0.3402], ["H", 0.3333, 0.5, 0.3402], ["H", 0.5, 0.8333, 0.3402], ["H", 0.5, 0.3333, 0.3402], ["H", 0.6667, 0.6667, 0.3402], ["H", 0.8333, 0.0, 0.3402], ["H", 0.6667, 0.1667, 0.3402], ["H", 0.8333, 0.5, 0.3402], ["H", 0.0, 0.8333, 0.3402], ["H", 0.0, 0.3333, 0.3402], ["Si", 0.9982, 0.5086, 0.9987], ["Si", 0.1705, 0.8397, 0.9994], ["Si", 1.0, 0.007, 0.0002], ["Si", 0.1718, 0.3385, 0.0006], ["Si", 0.3362, 0.6676, 0.9992], ["Si", 0.3392, 0.1711, 0.0008], ["Si", 0.5013, 0.4999, 0.0003], ["Si", 0.6667, 0.8404, 0.9985], ["Si", 0.4998, 0.0013, 0.002], ["Si", 0.671, 0.3386, 0.0016], ["Si", 0.8369, 0.6681, 0.0001], ["Si", 0.8378, 0.1679, 0.0011], ["C", 0.1691, 0.6705, 0.0125], ["C", 0.3355, 0.0041, 0.0146], ["C", 0.1704, 0.1698, 0.0135], ["C", 0.3374, 0.5032, 0.0144], ["C", 0.4999, 0.8347, 0.0139], ["C", 0.5023, 0.3364, 0.0147], ["C", 0.668, 0.6708, 0.0115], ["C", 0.8336, 0.0014, 0.0147], ["C", 0.6702, 0.1684, 0.0135], ["C", 0.8351, 0.5035, 0.0152], ["C", 0.0023, 0.8389, 0.0127], ["C", 0.0022, 0.3391, 0.0123], ["Si", 0.167, 0.6672, 0.0541], ["Si", 0.3333, 0.0004, 0.0553], ["Si", 0.1675, 0.1671, 0.0548], ["Si", 0.3342, 0.5006, 0.055], ["Si", 0.4998, 0.8331, 0.0548], ["Si", 0.5, 0.334, 0.0553], ["Si", 0.6667, 0.6675, 0.0541], ["Si", 0.833, 0.9997, 0.0552], ["Si", 0.6676, 0.1668, 0.055], ["Si", 0.834, 0.5008, 0.0554], ["Si", 0.0005, 0.8344, 0.0543], ["Si", 0.0003, 0.3348, 0.0544], ["C", 0.1667, 0.5, 0.0684], ["C", 0.3333, 0.8333, 0.0684], ["C", 0.1667, 1.0, 0.0684], ["C", 0.3333, 0.3333, 0.0684], ["C", 0.5, 0.6667, 0.0684], ["C", 0.5, 0.1667, 0.0684], ["C", 0.6667, 0.5, 0.0684], ["C", 0.8333, 0.8333, 0.0684], ["C", 0.6667, 1.0, 0.0684], ["C", 0.8333, 0.3333, 0.0684], ["C", 0.0, 0.6667, 0.0684], ["C", 0.0, 0.1667, 0.0684], ["Si", 0.1667, 0.5, 0.1096], ["Si", 0.3333, 0.8333, 0.1096], ["Si", 0.1667, 1.0, 0.1096], ["Si", 0.3333, 0.3333, 0.1096], ["Si", 0.5, 0.6667, 0.1096], ["Si", 0.5, 0.1667, 0.1096], ["Si", 0.6667, 0.5, 0.1096], ["Si", 0.8333, 0.8333, 0.1096], ["Si", 0.6667, 1.0, 0.1096], ["Si", 0.8333, 0.3333, 0.1096], ["Si", 0.0, 0.6667, 0.1096], ["Si", 0.0, 0.1667, 0.1096], ["C", 0.1667, 0.6667, 0.1233], ["C", 0.3333, 0.0, 0.1233], ["C", 0.1667, 0.1667, 0.1233], ["C", 0.3333, 0.5, 0.1233], ["C", 0.5, 0.8333, 0.1233], ["C", 0.5, 0.3333, 0.1233], ["C", 0.6667, 0.6667, 0.1233], ["C", 0.8333, 0.0, 0.1233], ["C", 0.6667, 0.1667, 0.1233], ["C", 0.8333, 0.5, 0.1233], ["C", 0.0, 0.8333, 0.1233], ["C", 0.0, 0.3333, 0.1233], ["Si", 0.1667, 0.6667, 0.1644], ["Si", 0.3333, 0.0, 0.1644], ["Si", 0.1667, 0.1667, 0.1644], ["Si", 0.3333, 0.5, 0.1644], ["Si", 0.5, 0.8333, 0.1644], ["Si", 0.5, 0.3333, 0.1644], ["Si", 0.6667, 0.6667, 0.1644], ["Si", 0.8333, 0.0, 0.1644], ["Si", 0.6667, 0.1667, 0.1644], ["Si", 0.8333, 0.5, 0.1644], ["Si", 0.0, 0.8333, 0.1644], ["Si", 0.0, 0.3333, 0.1644], ["C", 1.0, 0.5, 0.178], ["C", 0.1667, 0.8333, 0.178], ["C", 0.0, 0.0, 0.178], ["C", 0.1667, 0.3333, 0.178], ["C", 0.3333, 0.6667, 0.178], ["C", 0.3333, 0.1667, 0.178], ["C", 0.5, 0.5, 0.178], ["C", 0.6667, 0.8333, 0.178], ["C", 0.5, 1.0, 0.178], ["C", 0.6667, 0.3333, 0.178], ["C", 0.8333, 0.6667, 0.178], ["C", 0.8333, 0.1667, 0.178], ["Si", 1.0, 0.5, 0.2192], ["Si", 0.1667, 0.8333, 0.2192], ["Si", 0.0, 0.0, 0.2192], ["Si", 0.1667, 0.3333, 0.2192], ["Si", 0.3333, 0.6667, 0.2192], ["Si", 0.3333, 0.1667, 0.2192], ["Si", 0.5, 0.5, 0.2192], ["Si", 0.6667, 0.8333, 0.2192], ["Si", 0.5, 1.0, 0.2192], ["Si", 0.6667, 0.3333, 0.2192], ["Si", 0.8333, 0.6667, 0.2192], ["Si", 0.8333, 0.1667, 0.2192], ["C", 0.1667, 0.6667, 0.2329], ["C", 0.3333, 0.0, 0.2329], ["C", 0.1667, 0.1667, 0.2329], ["C", 0.3333, 0.5, 0.2329], ["C", 0.5, 0.8333, 0.2329], ["C", 0.5, 0.3333, 0.2329], ["C", 0.6667, 0.6667, 0.2329], ["C", 0.8333, 0.0, 0.2329], ["C", 0.6667, 0.1667, 0.2329], ["C", 0.8333, 0.5, 0.2329], ["C", 0.0, 0.8333, 0.2329], ["C", 0.0, 0.3333, 0.2329], ["H", 0.1667, 0.6667, 0.2562], ["H", 0.3333, 0.0, 0.2562], ["H", 0.1667, 0.1667, 0.2562], ["H", 0.3333, 0.5, 0.2562], ["H", 0.5, 0.8333, 0.2562], ["H", 0.5, 0.3333, 0.2562], ["H", 0.6667, 0.6667, 0.2562], ["H", 0.8333, 0.0, 0.2562], ["H", 0.6667, 0.1667, 0.2562], ["H", 0.8333, 0.5, 0.2562], ["H", 0.0, 0.8333, 0.2562], ["H", 0.0, 0.3333, 0.2562], ["Al", 0.3553, 0.109, 0.768], ["O", 0.3236, 0.9973, 0.6774], ["Al", 0.3403, 0.0047, 0.948], ["O", 0.305, 0.2266, 0.7839], ["O", 0.3802, 0.3784, 0.6846], ["O", 0.9937, 0.1948, 0.677], ["Al", 0.4837, 0.3518, 0.6533], ["Al", 0.9872, 0.0069, 0.6989], ["O", 0.4115, 0.6267, 0.727], ["O", 0.3663, 0.1736, 0.9642], ["O", 0.8402, 0.1479, 0.9643], ["O", 0.557, 0.446, 0.7281], ["O", 0.9789, 0.602, 0.7201], ["O", 0.3077, 0.4427, 0.9121], ["O", 0.4468, 0.8876, 0.8617], ["Al", 0.3246, 0.511, 0.8743], ["O", 0.2544, 0.9961, 0.8638], ["O", 0.2817, 0.4327, 0.7826], ["B", 0.6938, 0.2697, 0.6907], ["O", 0.9667, 0.8624, 0.8043], ["O", 0.7493, 0.6312, 0.8716], ["Al", 0.8929, 0.1021, 0.7646], ["O", 0.9968, 0.1792, 0.9242], ["O", 0.346, 0.6655, 0.6322], ["O", 0.1902, 0.864, 0.9644], ["O", 0.3614, 0.0203, 0.9103], ["O", 0.0687, 0.1717, 0.7787], ["Al", 0.8271, 0.5062, 0.6528], ["B", 0.0849, 0.5792, 0.8699], ["Al", 0.6565, 0.013, 0.9471], ["O", 0.5174, 0.1325, 0.7752], ["Al", 0.0015, 0.461, 0.7039], ["O", 0.0991, 0.4849, 0.7375], ["O", 0.8484, 0.6587, 0.9651], ["B", 0.5652, 0.0305, 0.8503], ["Al", 0.4902, 0.5398, 0.7061], ["O", 0.9718, 0.5151, 0.6328], ["O", 0.8456, 0.9108, 0.6743], ["Al", 0.4915, 0.7333, 0.655], ["O", 0.4993, 0.4949, 0.6316], ["O", 0.4622, 0.8339, 0.682], ["O", 0.2363, 0.3179, 0.7387], ["Al", 0.128, 0.0755, 0.8024], ["B", 0.5966, 0.3599, 0.715], ["O", 0.1465, 0.1597, 0.8346], ["O", 0.8176, 0.1423, 0.631], ["O", 0.1557, 0.3198, 0.8705], ["O", 0.7848, 0.9016, 0.7745], ["O", 0.6598, 0.8151, 0.6326], ["O", 0.4173, 0.6919, 0.8144], ["O", 0.9823, 0.53, 0.9637], ["O", 0.0415, 0.8738, 0.7098], ["O", 0.818, 0.2046, 0.7607], ["Al", 0.2618, 0.8396, 0.8546], ["O", 0.3455, 0.1867, 0.6334], ["O", 0.7166, 0.7962, 0.8401], ["O", 0.6663, 0.2869, 0.7246], ["O", 0.5508, 0.3058, 0.9119], ["B", 0.227, 0.2864, 0.7703], ["O", 0.0193, 0.0199, 0.6315], ["O", 0.347, 0.6515, 0.9642], ["Al", 0.7475, 0.7312, 0.6586], ["O", 0.8352, 0.3845, 0.6827], ["B", 0.8144, 0.8697, 0.7465], ["B", 0.3065, 0.7165, 0.8022], ["B", 0.2097, 0.2902, 0.846], ["O", 0.6598, 0.3655, 0.6333], ["O", 0.9013, 0.0047, 0.7323], ["Al", 0.2315, 0.9391, 0.7107], ["O", 0.5239, 0.6565, 0.8688], ["B", 0.9548, 0.1255, 0.9503], ["O", 0.6462, 0.0775, 0.9149], ["O", 0.4969, 0.0036, 0.9655], ["O", 0.6439, 0.1326, 0.6827], ["O", 0.611, 0.6038, 0.7987], ["O", 0.9953, 0.0389, 0.9651], ["O", 0.5716, 0.9592, 0.737], ["O", 0.3117, 0.108, 0.7304], ["O", 0.2619, 0.6645, 0.774], ["O", 0.5774, 0.6633, 0.6781], ["O", 0.2167, 0.1276, 0.9027], ["Al", 0.4371, 0.8112, 0.7206], ["O", 0.4941, 0.9902, 0.6311], ["Al", 0.5595, 0.1581, 0.8983], ["B", 0.6682, 0.6849, 0.8616], ["O", 0.1904, 0.9637, 0.7847], ["Al", 0.5264, 0.339, 0.9466], ["Al", 0.8899, 0.5973, 0.8832], ["O", 0.1207, 0.4506, 0.6791], ["Al", 0.8951, 0.0622, 0.6504], ["O", 0.6671, 0.3461, 0.9668], ["Al", 0.1176, 0.6596, 0.7489], ["Al", 0.7645, 0.7718, 0.8037], ["Al", 0.4854, 0.9994, 0.6679], ["Al", 0.2845, 0.238, 0.7099], ["O", 0.185, 0.3479, 0.9656], ["O", 0.6435, 0.9985, 0.8318], ["O", 0.8189, 0.6641, 0.6305], ["O", 0.1604, 0.8705, 0.6322], ["Al", 0.3315, 0.4954, 0.9485], ["O", 0.6627, 0.8669, 0.9638], ["O", 0.5826, 0.3283, 0.6848], ["B", 0.9123, 0.5943, 0.9488], ["O", 0.5787, 0.1521, 0.8611], ["O", 0.2221, 0.5974, 0.869], ["B", 0.0879, 0.3311, 0.6636], ["B", 0.2703, 0.0488, 0.8908], ["Al", 0.6391, 0.1337, 0.7508], ["Al", 0.5476, 0.8133, 0.8426], ["O", 0.4835, 0.4742, 0.9631], ["O", 0.3415, 0.4204, 0.8392], ["Al", 0.2044, 0.0269, 0.6521], ["O", 0.7827, 0.741, 0.7362], ["O", 0.1416, 0.3314, 0.6355], ["Al", 0.2631, 0.5123, 0.7503], ["O", 0.9047, 0.5996, 0.9203], ["O", 0.264, 0.8072, 0.727], ["O", 0.2503, 0.7822, 0.8178], ["O", 0.1648, 0.1057, 0.6844], ["O", 0.8034, 0.6225, 0.6805], ["Al", 0.1568, 0.2491, 0.905], ["B", 0.0589, 0.8327, 0.7872], ["Al", 0.4307, 0.528, 0.8072], ["O", 0.9474, 0.4706, 0.8721], ["O", 0.0226, 0.713, 0.7727], ["O", 0.0866, 0.7147, 0.87], ["Al", 0.8906, 0.6969, 0.7135]]}, "structure_after_r2scan": {"lattice_angstrom": [[9.228, 5.328, 0.0], [-9.228, 5.328, 0.0], [0.0, 0.0, 45.944]], "sites_fractional": [["Si", 0.9946, 0.5013, 0.5976], ["Si", 0.1641, 0.8354, 0.5972], ["Si", 0.0035, 0.0013, 0.5955], ["Si", 0.1624, 0.3355, 0.5983], ["Si", 0.3327, 0.6653, 0.5968], ["Si", 0.335, 0.1682, 0.5955], ["Si", 0.4961, 0.4967, 0.5962], ["Si", 0.6631, 0.8276, 0.5961], ["Si", 0.4979, 0.9978, 0.5962], ["Si", 0.6655, 0.3365, 0.5964], ["Si", 0.8301, 0.6661, 0.5947], ["Si", 0.8293, 0.1614, 0.5967], ["C", 0.1652, 0.6673, 0.5844], ["C", 0.3321, 0.0005, 0.5827], ["C", 0.1683, 0.1705, 0.5833], ["C", 0.3299, 0.4975, 0.5831], ["C", 0.4998, 0.8325, 0.5826], ["C", 0.4989, 0.3325, 0.5824], ["C", 0.6624, 0.6634, 0.5821], ["C", 0.8322, 0.9957, 0.583], ["C", 0.6653, 0.1679, 0.5837], ["C", 0.8306, 0.5002, 0.582], ["C", 0.998, 0.8329, 0.5823], ["C", 0.9963, 0.3332, 0.584], ["Si", 0.1663, 0.6668, 0.5425], ["Si", 0.333, 0.9999, 0.5417], ["Si", 0.1673, 0.1679, 0.5419], ["Si", 0.3323, 0.4991, 0.542], ["Si", 0.5001, 0.833, 0.5418], ["Si", 0.4998, 0.333, 0.5414], ["Si", 0.6655, 0.666, 0.5414], ["Si", 0.8329, 0.9986, 0.5418], ["Si", 0.6667, 0.1674, 0.5421], ["Si", 0.8328, 0.4996, 0.5414], ["Si", 0.9996, 0.8332, 0.5415], ["Si", 0.9996, 0.3336, 0.5424], ["C", 0.1667, 0.5, 0.5281], ["C", 0.3333, 0.8333, 0.5281], ["C", 0.1667, 1.0, 0.5281], ["C", 0.3333, 0.3333, 0.5281], ["C", 0.5, 0.6667, 0.5281], ["C", 0.5, 0.1667, 0.5281], ["C", 0.6667, 0.5, 0.5281], ["C", 0.8333, 0.8333, 0.5281], ["C", 0.6667, 1.0, 0.5281], ["C", 0.8333, 0.3333, 0.5281], ["C", 0.0, 0.6667, 0.5281], ["C", 0.0, 0.1667, 0.5281], ["Si", 0.1667, 0.5, 0.4869], ["Si", 0.3333, 0.8333, 0.4869], ["Si", 0.1667, 1.0, 0.4869], ["Si", 0.3333, 0.3333, 0.4869], ["Si", 0.5, 0.6667, 0.4869], ["Si", 0.5, 0.1667, 0.4869], ["Si", 0.6667, 0.5, 0.4869], ["Si", 0.8333, 0.8333, 0.4869], ["Si", 0.6667, 1.0, 0.4869], ["Si", 0.8333, 0.3333, 0.4869], ["Si", 0.0, 0.6667, 0.4869], ["Si", 0.0, 0.1667, 0.4869], ["C", 0.1667, 0.6667, 0.4731], ["C", 0.3333, 0.0, 0.4731], ["C", 0.1667, 0.1667, 0.4731], ["C", 0.3333, 0.5, 0.4731], ["C", 0.5, 0.8333, 0.4731], ["C", 0.5, 0.3333, 0.4731], ["C", 0.6667, 0.6667, 0.4731], ["C", 0.8333, 0.0, 0.4731], ["C", 0.6667, 0.1667, 0.4731], ["C", 0.8333, 0.5, 0.4731], ["C", 0.0, 0.8333, 0.4731], ["C", 0.0, 0.3333, 0.4731], ["Si", 0.1667, 0.6667, 0.4321], ["Si", 0.3333, 0.0, 0.4321], ["Si", 0.1667, 0.1667, 0.4321], ["Si", 0.3333, 0.5, 0.4321], ["Si", 0.5, 0.8333, 0.4321], ["Si", 0.5, 0.3333, 0.4321], ["Si", 0.6667, 0.6667, 0.4321], ["Si", 0.8333, 0.0, 0.4321], ["Si", 0.6667, 0.1667, 0.4321], ["Si", 0.8333, 0.5, 0.4321], ["Si", 0.0, 0.8333, 0.4321], ["Si", 0.0, 0.3333, 0.4321], ["C", 1.0, 0.5, 0.4185], ["C", 0.1667, 0.8333, 0.4185], ["C", 0.0, 0.0, 0.4185], ["C", 0.1667, 0.3333, 0.4185], ["C", 0.3333, 0.6667, 0.4185], ["C", 0.3333, 0.1667, 0.4185], ["C", 0.5, 0.5, 0.4185], ["C", 0.6667, 0.8333, 0.4185], ["C", 0.5, 1.0, 0.4185], ["C", 0.6667, 0.3333, 0.4185], ["C", 0.8333, 0.6667, 0.4185], ["C", 0.8333, 0.1667, 0.4185], ["Si", 1.0, 0.5, 0.3773], ["Si", 0.1667, 0.8333, 0.3773], ["Si", 0.0, 0.0, 0.3773], ["Si", 0.1667, 0.3333, 0.3773], ["Si", 0.3333, 0.6667, 0.3773], ["Si", 0.3333, 0.1667, 0.3773], ["Si", 0.5, 0.5, 0.3773], ["Si", 0.6667, 0.8333, 0.3773], ["Si", 0.5, 1.0, 0.3773], ["Si", 0.6667, 0.3333, 0.3773], ["Si", 0.8333, 0.6667, 0.3773], ["Si", 0.8333, 0.1667, 0.3773], ["C", 0.1667, 0.6667, 0.3635], ["C", 0.3333, 0.0, 0.3635], ["C", 0.1667, 0.1667, 0.3635], ["C", 0.3333, 0.5, 0.3635], ["C", 0.5, 0.8333, 0.3635], ["C", 0.5, 0.3333, 0.3635], ["C", 0.6667, 0.6667, 0.3635], ["C", 0.8333, 0.0, 0.3635], ["C", 0.6667, 0.1667, 0.3635], ["C", 0.8333, 0.5, 0.3635], ["C", 0.0, 0.8333, 0.3635], ["C", 0.0, 0.3333, 0.3635], ["H", 0.1667, 0.6667, 0.3402], ["H", 0.3333, 0.0, 0.3402], ["H", 0.1667, 0.1667, 0.3402], ["H", 0.3333, 0.5, 0.3402], ["H", 0.5, 0.8333, 0.3402], ["H", 0.5, 0.3333, 0.3402], ["H", 0.6667, 0.6667, 0.3402], ["H", 0.8333, 0.0, 0.3402], ["H", 0.6667, 0.1667, 0.3402], ["H", 0.8333, 0.5, 0.3402], ["H", 0.0, 0.8333, 0.3402], ["H", 0.0, 0.3333, 0.3402], ["Si", 0.9975, 0.5048, 0.999], ["Si", 0.1691, 0.8357, 0.9993], ["Si", 0.9991, 0.0035, 0.0004], ["Si", 0.1695, 0.3345, 0.0005], ["Si", 0.335, 0.6635, 0.9986], ["Si", 0.3378, 0.1678, 0.0008], ["Si", 0.5003, 0.4962, 0.9999], ["Si", 0.6659, 0.8367, 0.9985], ["Si", 0.4995, 0.9986, 0.002], ["Si", 0.6704, 0.3362, 0.0013], ["Si", 0.8366, 0.6654, 0.9998], ["Si", 0.837, 0.1649, 0.0011], ["C", 0.1687, 0.6674, 0.0123], ["C", 0.3348, 0.0011, 0.0144], ["C", 0.1695, 0.167, 0.0135], ["C", 0.3364, 0.4998, 0.0141], ["C", 0.4987, 0.8315, 0.0136], ["C", 0.5015, 0.3335, 0.0145], ["C", 0.6675, 0.6675, 0.0112], ["C", 0.8328, 0.9987, 0.0147], ["C", 0.6697, 0.1663, 0.0133], ["C", 0.8343, 0.5008, 0.0152], ["C", 0.0014, 0.836, 0.0126], ["C", 0.001, 0.336, 0.0124], ["Si", 0.1671, 0.6667, 0.054], ["Si", 0.3332, 0.9999, 0.0552], ["Si", 0.1675, 0.1666, 0.0547], ["Si", 0.3341, 0.5001, 0.0548], ["Si", 0.4994, 0.8324, 0.0546], ["Si", 0.4999, 0.3335, 0.0552], ["Si", 0.6666, 0.6669, 0.0539], ["Si", 0.8328, 0.9992, 0.0551], ["Si", 0.6676, 0.1666, 0.0549], ["Si", 0.8337, 0.5002, 0.0552], ["Si", 0.0002, 0.8338, 0.0543], ["Si", 1.0, 0.3342, 0.0544], ["C", 0.1667, 0.5, 0.0684], ["C", 0.3333, 0.8333, 0.0684], ["C", 0.1667, 1.0, 0.0684], ["C", 0.3333, 0.3333, 0.0684], ["C", 0.5, 0.6667, 0.0684], ["C", 0.5, 0.1667, 0.0684], ["C", 0.6667, 0.5, 0.0684], ["C", 0.8333, 0.8333, 0.0684], ["C", 0.6667, 1.0, 0.0684], ["C", 0.8333, 0.3333, 0.0684], ["C", 0.0, 0.6667, 0.0684], ["C", 0.0, 0.1667, 0.0684], ["Si", 0.1667, 0.5, 0.1096], ["Si", 0.3333, 0.8333, 0.1096], ["Si", 0.1667, 1.0, 0.1096], ["Si", 0.3333, 0.3333, 0.1096], ["Si", 0.5, 0.6667, 0.1096], ["Si", 0.5, 0.1667, 0.1096], ["Si", 0.6667, 0.5, 0.1096], ["Si", 0.8333, 0.8333, 0.1096], ["Si", 0.6667, 1.0, 0.1096], ["Si", 0.8333, 0.3333, 0.1096], ["Si", 0.0, 0.6667, 0.1096], ["Si", 0.0, 0.1667, 0.1096], ["C", 0.1667, 0.6667, 0.1233], ["C", 0.3333, 0.0, 0.1233], ["C", 0.1667, 0.1667, 0.1233], ["C", 0.3333, 0.5, 0.1233], ["C", 0.5, 0.8333, 0.1233], ["C", 0.5, 0.3333, 0.1233], ["C", 0.6667, 0.6667, 0.1233], ["C", 0.8333, 0.0, 0.1233], ["C", 0.6667, 0.1667, 0.1233], ["C", 0.8333, 0.5, 0.1233], ["C", 0.0, 0.8333, 0.1233], ["C", 0.0, 0.3333, 0.1233], ["Si", 0.1667, 0.6667, 0.1644], ["Si", 0.3333, 0.0, 0.1644], ["Si", 0.1667, 0.1667, 0.1644], ["Si", 0.3333, 0.5, 0.1644], ["Si", 0.5, 0.8333, 0.1644], ["Si", 0.5, 0.3333, 0.1644], ["Si", 0.6667, 0.6667, 0.1644], ["Si", 0.8333, 0.0, 0.1644], ["Si", 0.6667, 0.1667, 0.1644], ["Si", 0.8333, 0.5, 0.1644], ["Si", 0.0, 0.8333, 0.1644], ["Si", 0.0, 0.3333, 0.1644], ["C", 1.0, 0.5, 0.178], ["C", 0.1667, 0.8333, 0.178], ["C", 0.0, 0.0, 0.178], ["C", 0.1667, 0.3333, 0.178], ["C", 0.3333, 0.6667, 0.178], ["C", 0.3333, 0.1667, 0.178], ["C", 0.5, 0.5, 0.178], ["C", 0.6667, 0.8333, 0.178], ["C", 0.5, 1.0, 0.178], ["C", 0.6667, 0.3333, 0.178], ["C", 0.8333, 0.6667, 0.178], ["C", 0.8333, 0.1667, 0.178], ["Si", 1.0, 0.5, 0.2192], ["Si", 0.1667, 0.8333, 0.2192], ["Si", 0.0, 0.0, 0.2192], ["Si", 0.1667, 0.3333, 0.2192], ["Si", 0.3333, 0.6667, 0.2192], ["Si", 0.3333, 0.1667, 0.2192], ["Si", 0.5, 0.5, 0.2192], ["Si", 0.6667, 0.8333, 0.2192], ["Si", 0.5, 1.0, 0.2192], ["Si", 0.6667, 0.3333, 0.2192], ["Si", 0.8333, 0.6667, 0.2192], ["Si", 0.8333, 0.1667, 0.2192], ["C", 0.1667, 0.6667, 0.2329], ["C", 0.3333, 0.0, 0.2329], ["C", 0.1667, 0.1667, 0.2329], ["C", 0.3333, 0.5, 0.2329], ["C", 0.5, 0.8333, 0.2329], ["C", 0.5, 0.3333, 0.2329], ["C", 0.6667, 0.6667, 0.2329], ["C", 0.8333, 0.0, 0.2329], ["C", 0.6667, 0.1667, 0.2329], ["C", 0.8333, 0.5, 0.2329], ["C", 0.0, 0.8333, 0.2329], ["C", 0.0, 0.3333, 0.2329], ["H", 0.1667, 0.6667, 0.2562], ["H", 0.3333, 0.0, 0.2562], ["H", 0.1667, 0.1667, 0.2562], ["H", 0.3333, 0.5, 0.2562], ["H", 0.5, 0.8333, 0.2562], ["H", 0.5, 0.3333, 0.2562], ["H", 0.6667, 0.6667, 0.2562], ["H", 0.8333, 0.0, 0.2562], ["H", 0.6667, 0.1667, 0.2562], ["H", 0.8333, 0.5, 0.2562], ["H", 0.0, 0.8333, 0.2562], ["H", 0.0, 0.3333, 0.2562], ["Al", 0.3545, 0.0794, 0.7672], ["O", 0.3215, 0.9801, 0.6773], ["Al", 0.3387, 0.9979, 0.9485], ["O", 0.3076, 0.1991, 0.7833], ["O", 0.3798, 0.3563, 0.685], ["O", 0.007, 0.2116, 0.6762], ["Al", 0.4854, 0.3391, 0.6526], ["Al", 0.9837, 0.9647, 0.7005], ["O", 0.4118, 0.6016, 0.7271], ["O", 0.3642, 0.1677, 0.964], ["O", 0.8393, 0.1431, 0.9639], ["O", 0.5641, 0.4269, 0.7274], ["O", 0.9759, 0.5716, 0.7203], ["O", 0.3037, 0.4202, 0.9124], ["O", 0.4383, 0.8544, 0.8625], ["Al", 0.3203, 0.4837, 0.8746], ["O", 0.24, 0.9549, 0.8651], ["O", 0.2841, 0.4059, 0.7827], ["B", 0.6943, 0.2476, 0.6897], ["O", 0.9661, 0.8319, 0.8043], ["O", 0.7413, 0.596, 0.8707], ["Al", 0.8953, 0.0767, 0.7653], ["O", 0.991, 0.1638, 0.9235], ["O", 0.3459, 0.661, 0.6316], ["O", 0.1879, 0.8579, 0.9643], ["O", 0.3596, 0.0028, 0.9107], ["O", 0.0706, 0.1447, 0.7794], ["Al", 0.8271, 0.4934, 0.6525], ["B", 0.0736, 0.5426, 0.8706], ["Al", 0.6557, 0.0063, 0.9472], ["O", 0.516, 0.1009, 0.7738], ["Al", 0.0043, 0.4378, 0.7024], ["O", 0.1009, 0.4569, 0.7363], ["O", 0.8495, 0.6538, 0.9648], ["B", 0.5548, 0.9993, 0.8516], ["Al", 0.4928, 0.5182, 0.7061], ["O", 0.9701, 0.5046, 0.6322], ["O", 0.8497, 0.9036, 0.6743], ["Al", 0.4872, 0.71, 0.6547], ["O", 0.4945, 0.4842, 0.6318], ["O", 0.4587, 0.813, 0.6815], ["O", 0.2363, 0.2917, 0.739], ["Al", 0.1332, 0.0498, 0.8026], ["B", 0.5971, 0.3354, 0.7144], ["O", 0.157, 0.1322, 0.8351], ["O", 0.8222, 0.1332, 0.6312], ["O", 0.1577, 0.2921, 0.8703], ["O", 0.785, 0.8756, 0.7754], ["O", 0.6552, 0.8009, 0.6328], ["O", 0.4148, 0.6629, 0.8147], ["O", 0.9806, 0.5219, 0.9639], ["O", 0.041, 0.8398, 0.7097], ["O", 0.819, 0.1769, 0.7601], ["Al", 0.2515, 0.8011, 0.8554], ["O", 0.3444, 0.1763, 0.6333], ["O", 0.7132, 0.7676, 0.8404], ["O", 0.6654, 0.261, 0.7238], ["O", 0.546, 0.2888, 0.9118], ["B", 0.2293, 0.26, 0.7705], ["O", 0.0241, 0.018, 0.6316], ["O", 0.3436, 0.6429, 0.9635], ["Al", 0.7483, 0.722, 0.6586], ["O", 0.8346, 0.3649, 0.6817], ["B", 0.8151, 0.8434, 0.7476], ["B", 0.3023, 0.685, 0.8025], ["B", 0.2152, 0.2625, 0.8464], ["O", 0.659, 0.3592, 0.6329], ["O", 0.9051, 0.9777, 0.7334], ["Al", 0.2322, 0.9109, 0.7103], ["O", 0.52, 0.629, 0.869], ["B", 0.9518, 0.1171, 0.9503], ["O", 0.646, 0.0637, 0.9142], ["O", 0.4974, 0.0007, 0.9653], ["O", 0.6449, 0.1101, 0.6819], ["O", 0.6118, 0.5774, 0.7985], ["O", 0.9938, 0.0325, 0.9652], ["O", 0.5755, 0.9314, 0.7362], ["O", 0.3054, 0.0798, 0.7299], ["O", 0.2583, 0.6331, 0.7743], ["O", 0.5782, 0.6465, 0.6786], ["O", 0.2048, 0.0974, 0.9022], ["Al", 0.438, 0.7854, 0.7199], ["O", 0.4926, 0.9888, 0.6308], ["Al", 0.5536, 0.1397, 0.8984], ["B", 0.6634, 0.6544, 0.8616], ["O", 0.1909, 0.9353, 0.7847], ["Al", 0.524, 0.3308, 0.9463], ["Al", 0.8814, 0.5644, 0.8836], ["O", 0.1368, 0.4642, 0.6767], ["Al", 0.9092, 0.0673, 0.6521], ["O", 0.6659, 0.3432, 0.9665], ["Al", 0.1166, 0.6294, 0.7486], ["Al", 0.7652, 0.7441, 0.8043], ["Al", 0.483, 0.9796, 0.6674], ["Al", 0.279, 0.2122, 0.7095], ["O", 0.179, 0.3398, 0.9654], ["O", 0.6376, 0.9705, 0.8336], ["O", 0.8199, 0.6581, 0.6305], ["O", 0.1587, 0.8602, 0.6318], ["Al", 0.3265, 0.4847, 0.9484], ["O", 0.6617, 0.8611, 0.9637], ["O", 0.581, 0.3047, 0.6841], ["B", 0.908, 0.5828, 0.9491], ["O", 0.5621, 0.1206, 0.8611], ["O", 0.2134, 0.5663, 0.8689], ["B", 0.1012, 0.3411, 0.6619], ["B", 0.2603, 0.018, 0.8912], ["Al", 0.6408, 0.1057, 0.7499], ["Al", 0.5429, 0.7845, 0.8432], ["O", 0.4803, 0.4665, 0.9627], ["O", 0.3442, 0.3943, 0.8395], ["Al", 0.2034, 0.0151, 0.6517], ["O", 0.7841, 0.7161, 0.7367], ["O", 0.152, 0.3344, 0.6341], ["Al", 0.2631, 0.4843, 0.7502], ["O", 0.8957, 0.5803, 0.9204], ["O", 0.2645, 0.7801, 0.727], ["O", 0.2448, 0.749, 0.8182], ["O", 0.1527, 0.0819, 0.6848], ["O", 0.8028, 0.6067, 0.6804], ["Al", 0.1529, 0.2248, 0.9055], ["B", 0.0594, 0.8035, 0.7872], ["Al", 0.4318, 0.5007, 0.8074], ["O", 0.9373, 0.4334, 0.8743], ["O", 0.0235, 0.6853, 0.7723], ["O", 0.0721, 0.6764, 0.869], ["Al", 0.8862, 0.664, 0.7142]]}, "definitions": "The barrier for holes is the channel's valence edge less the insulator's, and that for electrons is the insulator's conduction edge less the channel's. By our own rule, the glass's valence edge passes over one filled level for every 20 anions, which in oxides usually puts it 0.2 to 0.7 eV under the highest, and with nitrogen can put it further. Its conduction edge passes over up to as many empty levels that are spread over fewer than ten atoms.", "run_times": ["r²SCAN and HSE06 on the channel's crystal (8 atoms): 8 s on 16 vCPUs (Intel Xeon).", "melt, quench and vibrations of the glass with PET-MAD, 6 runs (125 atoms): 1,975 to 2,068 s each on 4 vCPUs (AMD EPYC).", "r²SCAN relaxation of the glass in the DFT code, 6 runs (125 atoms): 173 to 475 s each on 16 vCPUs (AMD EPYC, Intel Xeon).", "levels of the glass in the DFT code, once with HSE06 and twice with dielectric-dependent PBE0, 6 runs (125 atoms): 209 to 806 s each on 16 vCPUs (AMD EPYC).", "melt and quench of the insulator on the channel with PET-MAD, 10 runs (295 atoms): 1,276 to 2,030 s each on 16 vCPUs (AMD EPYC).", "r²SCAN relaxation of the stack in the DFT code, 10 runs (391 atoms): 127 to 866 s each on 16 vCPUs (AMD EPYC, Intel Xeon)."]}